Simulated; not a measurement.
{"formula": "Y2CdCl8", "space_group": "C2/m", "property": "one free layer's structure and bands, and the energy to peel it off the crystal", "method": {"name": "r²SCAN+rVV10, with HSE06 for the gap that is marked so", "program": "dft", "known_error": "In our tests its exfoliation energies lay within the wide scatter of measurements for three crystals and 35% under the one measurement for a fourth, the gaps of 11 monolayers were on average a fifth narrower than tunnelling spectra give on a substrate (which itself narrows them), and the ionisation energies of three dichalcogenides were within 0.15 eV of the usual values on a substrate, so that with the narrow gaps their affinities came out 0.4 to 0.6 eV too large, while wide-gap BN's ionisation energy was 1.5 eV too small. Those tests were all without HSE06."}, "notes": ["Here k is in the reciprocal vectors of the layer's cell.", "The layer's values leave out spin–orbit coupling.", "The shortest contact between the crystal's layers is Cl–Cl.", "The layer was relaxed with about 14 Å of vacuum between its images, keeping its symmetry, and wasn't tested for distortions or unstable vibrations. Its cell is converged to about 0.3% by its stress, with any steps made between relaxations in fixed cells.", "The space group and the ground state are the bulk crystal's, as are the sizes of the errors in the later notes, though their warnings about the method hold for the layer too.", "The remaining notes are on the crystal's structure and ground state.", "The gap of a halide in r²SCAN+rVV10 is typically 25 to 35% too narrow, by our tests."], "caution": "Some of these results are doubtful; see the notes after them.", "structure": {"free_layer": {"layer_group_in_its_standard_setting": "c2/m11", "cell": {"a": 3.788, "b": 12.082, "gamma": 99.02}, "columns": ["element", "x", "y", "height_Å"], "atoms": [["Y", 0.6607, 0.3214, -0.121], ["Y", 0.3393, 0.6786, 0.121], ["Cd", 0.0, 0.0, 0.0], ["Cl", 0.1619, 0.3238, -1.948], ["Cl", 0.5489, 0.0977, -1.352], ["Cl", 0.9031, 0.8061, -1.302], ["Cl", 0.7741, 0.5482, -1.204], ["Cl", 0.2259, 0.4518, 1.204], ["Cl", 0.0969, 0.1939, 1.302], ["Cl", 0.4511, 0.9023, 1.352], ["Cl", 0.8381, 0.6762, 1.948]], "relaxed_in": "r²SCAN+rVV10"}, "bulk_crystal": {"cell": {"a": 20.067, "b": 3.798, "c": 7.14, "beta": 93.46}, "sites": [["Y", "4i", 0.341, 0, 0.6725], ["Cd", "2a", 0, 0, 0], ["Cl", "4i", 0.1102, 0, 0.5348], ["Cl", "4i", 0.134, 0, 0.0419], ["Cl", "4i", 0.2601, 0, 0.3145], ["Cl", "4i", 0.4851, 0, 0.7539]], "relaxed_in": "r²SCAN+rVV10", "starting_structure": "a calculated one from the Alexandria database"}}, "values": {"exfoliation_energy_meV_per_Å2": 12.1, "exfoliation_energy_meV_per_atom": 50, "layer_band_gap_eV": 4.27, "layer_gap_is_direct": false, "layer_least_direct_gap_eV": 4.39, "layer_valence_top_at": "a point near k = (0.17, −0.08)", "layer_conduction_bottom_at": "k = (0, 0.5)", "layer_band_gap_hse06_eV": 5.14, "layer_ionisation_energy_eV": 7.88, "layer_electron_affinity_eV": 3.61, "layer_magnetic_order": "none", "layer_thickness_between_outermost_nuclei_Å": 3.9, "layer_strain_when_freed_percent": {"least": -0.3, "greatest": -0.2}, "layer_spacing_in_the_crystal_Å": 5.98, "shortest_contact_between_layers_Å": 3.58}, "ground_state": {"method": "r²SCAN+rVV10", "program": "dft", "energy_above_hull_meV_per_atom": 22, "magnetic_order": "none"}, "notes_on_the_results": {"notes": ["Where the edges lie is less sure than the gap, since other valleys may come close.", "In HSE06, by the DFT code, at the same positions and without spin–orbit coupling, the layer's gap is 5.14 eV, indirect by 0.12 eV. The crystal's gap in HSE06 is 5.03 eV."]}, "run_times": {"this_property": ["r²SCAN+rVV10 single point, 12 runs (11 atoms): from 10 s to 27 s (both of those: 60 k-points) on 4 vCPUs (Intel Xeon), summing to 2.9 min.", "r²SCAN+rVV10 relaxation in a fixed cell, 4 runs (11 atoms, 12 k-points, cell with vacuum): from 5 s to 14 s (both of those: 5 steps) on 16 vCPUs, summing to 34 s.", "r²SCAN+rVV10 single point with band energies, 3 runs (11 atoms, 12 k-points, cell with vacuum): from 15 s (bands at 30 k-points) to 21 s (bands at 73 k-points) on 16 vCPUs (Intel Xeon), summing to 53 s.", "HSE06 single point with band energies (11 atoms, 10 k-points, bands at 2 k-points, cell with vacuum): 26 s on 32 vCPUs (Intel Xeon).", "HSE06 single point with band energies (11 atoms, 25 k-points, bands at 2 k-points): 9 s on 16 vCPUs (AMD EPYC).", "Together these used 51 vCPU-minutes."]}}